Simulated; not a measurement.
{"formula": "Gd3OsO7", "space_group": "Amm2", "property": "effective masses", "method": {"name": "r²SCAN without spin–orbit coupling or phonons, as the bare bands' conductivity masses, averaged over each edge's carriers at 300 K", "program": "The DFT code and BoltzTraP2 26.3.1", "known_error": "We have no test on magnets or on bands as narrow as its holes', whose masses depend strongly on the functional, and whose real carriers often hop as small polarons."}, "notes": ["A carrier's mass is the harmonic mean over directions.", "The distance to the next band is the least at one k-point, among the states within 0.1 eV of the edge.", "A density-of-states mass is that of one band with both spins which would hold as many carriers.", "Spin–orbit coupling on its heavy atoms can change the masses markedly.", "The moments are held in their order, which a real crystal may have lost at 300 K. Another order, even of nearly the same energy, can halve or double a heavy mass.", "Values are capped at 50 mₑ. A heavier mass is only rough, and the interpolation's noise can make it far too light.", "Coordinates of k are in the reciprocal axes of the conventional cell.", "The remaining notes are on the crystal's structure and ground state.", "With spin–orbit coupling a gap in r²SCAN is usually too narrow, so it needn't be nearer the real one than the gap without.", "The magnetic orders were compared without spin–orbit coupling, which is strong on Os, and can change which is lowest.", "r²SCAN can choose the wrong magnetic order, or give one to a crystal that really has none."], "caution": "Some of these results are doubtful; see the notes after them.", "values": {"electron_mass_mₑ": 1.1, "electron_masses_by_direction_mₑ": {"along a": 0.52, "along b": 2.1, "along c": 3.2}, "electron_density_of_states_mass_mₑ": 1.0, "effective_density_of_conduction_states_at_300_K_per_cm3": 2.6e+19, "conduction_bottom_at": "Γ", "distance_to_the_next_conduction_band_of_its_spin_eV": 0.4, "distance_to_the_conduction_bottom_of_the_other_spin_eV": 0.02, "hole_mass_mₑ": 4.0, "hole_masses_by_direction_mₑ": {"along c": 1.4, "along b": 31, "along a": "over 50"}, "hole_density_of_states_mass_mₑ": 7.7, "effective_density_of_valence_states_at_300_K_per_cm3": 5.4e+20, "valence_top_at": "zone-boundary point k = (0, 0.5, 0.5)", "distance_to_the_next_valence_band_of_its_spin_eV": 0.13, "distance_to_the_valence_top_of_the_other_spin_eV": 0.03}, "structure": {"cell": {"a": 7.419, "b": 10.627, "c": 7.418}, "sites": [["Gd", "4c", 0.2484, 0, 0], ["Gd", "4d", 0, 0.2243, 0.3165], ["Gd", "4e", 0.5, 0.2307, 0.7282], ["Os", "4c", 0.251, 0, 0.525], ["O", "2a", 0, 0, 0.4508], ["O", "2b", 0.5, 0, 0.6043], ["O", "4d", 0, 0.1337, 0.0443], ["O", "4e", 0.5, 0.132, 0.9978], ["O", "8f", 0.2148, 0.126, 0.718], ["O", "8f", 0.2869, 0.1283, 0.3416]], "relaxed_in": "r²SCAN", "starting_structure": "a calculated one from the Materials Project"}, "ground_state": {"method": "r²SCAN", "program": "dft", "energy_above_hull_meV_per_atom": 0, "magnetic_order": "ferrimagnetic", "kind_of_order_is_decided_in_this_method": false}, "notes_on_the_results": {"notes": ["Holes, whose edge lies at the zone-boundary point k = (0, 0.5, 0.5): 1.43 mₑ along c, 31.4 along b and 94 along a, with a harmonic mean of 4.03. Their density-of-states mass, that of one band with both spins which would hold as many carriers as all their valleys do, is 7.75 mₑ. At the edge's own wavevector, the next band of its spin lies 0.27 eV lower. Among the states within 0.1 eV of the edge, that vertical distance falls to about 0.13 eV. The other spin's edge lies about 0.03 eV lower.", "The gap of these bands, 1.10 eV, is well under HSE06's, 2.32, so their edges may be other states than the real ones, or have other shapes.", "The remaining notes are on the crystal's structure and ground state.", "The crystal's relaxation began in space group Cmcm with 22 atoms in the primitive cell, and didn't keep that symmetry.", "The magnetic order is undecided, since the lowest states are too close to rank with confidence.", "Without a U, the gap in r²SCAN of a compound with moments on an open d shell can be several times too narrow."]}, "run_times": {"this_property": ["r²SCAN single point with band energies, 9 runs (22 atoms, 144 k-points, spin-polarised): from 66 s (bands at 1 k-point) to 2.8 min (bands at 106 k-points) on 16 vCPUs (AMD EPYC), summing to 19 min.", "BoltzTraP2, band interpolation and Boltzmann transport (22 atoms, 12 bands, 630 irreducible k-points): 11 s on 4 vCPUs (AMD EPYC).", "Together these used 5.2 vCPU-hours."]}}